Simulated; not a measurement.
{"formula": "La6BiSb2Se3", "space_group": "C2/m", "property": "relaxed structure and formation energy", "method": {"name": "r²SCAN+rVV10", "program": "dft"}, "notes": ["A learned potential took the relaxation's first steps, and DFT finished it. No distortion of lower symmetry was looked for, except any that an order of spins or orbitals brings, so the crystal may be unstable against one.", "The values with spin–orbit coupling rest on a further run, with no atom moved. All the others leave it out.", "The hull is built from a list of measured and predicted phases of these elements, in the same method. Most of those were relaxed by a learned potential and then loosely by DFT, which in a few left the potential's cell as it was.", "Without spin–orbit coupling, which lowers free atoms of Tl, Pb, Bi and Po, the cohesive energy is too high.", "The states at the Fermi level are averaged over about 0.1 eV.", "A label such as La1 counts that element's sites, in the structure's order.", "Our list of phases has no other structure of this formula, so none was compared."], "structure": {"cell": {"a": 19.464, "b": 4.485, "c": 8.921, "beta": 102.84}, "sites": [["La", "4i", 0.1646, 0, 0.5883], ["La", "4i", 0.1705, 0, 0.0793], ["La", "4i", 0.498, 0, 0.2603], ["Bi", "2a", 0, 0, 0], ["Sb", "4i", 0.3333, 0, 0.6669], ["Se", "2c", 0, 0, 0.5], ["Se", "4i", 0.3339, 0, 0.1667]], "relaxed_in": "r²SCAN+rVV10", "before_relaxation": {"source": "a calculated one from the Alexandria database", "space_group": "C2/m", "cell": {"a": 19.541, "b": 4.5, "c": 8.948, "beta": 102.94}, "sites": [["La", "4i", 0.1645, 0, 0.5885], ["La", "4i", 0.171, 0, 0.0788], ["La", "4i", 0.4977, 0, 0.2611], ["Bi", "2a", 0, 0, 0], ["Sb", "4i", 0.3333, 0, 0.6671], ["Se", "2c", 0, 0, 0.5], ["Se", "4i", 0.3339, 0, 0.1671]]}}, "values": {"formation_energy_eV_per_atom": -1.857, "energy_above_hull_meV_per_atom": 10, "cohesive_energy_eV_per_atom": 5.33, "band_gap_eV": 0.0, "states_at_fermi_level_per_eV_per_atom": 0.45, "unenhanced_sommerfeld_coefficient_mJ_per_K2_per_mol_of_atoms": 1.06, "density_g_per_cm3": 6.66, "volume_Å3_per_atom": 31.63, "magnetic_order": "none", "formation_energy_with_spin_orbit_eV_per_atom": -1.856, "band_gap_with_spin_orbit_eV": 0.0, "states_at_fermi_level_with_spin_orbit_per_eV_per_atom": 0.45, "dimensions_of_bonding": 3, "is_polar": false, "nearest_neighbours_Å": {"La–Se": 3.09, "La–Sb": 3.2, "La–Bi": 3.23}, "neighbours": {"La1": "3 Se at 3.13 Å and 3 Sb at 3.20 Å", "La2": "3 Se (1 at 3.10 and 2 at 3.13 Å), 2 Sb at 3.20 Å and 1 Bi at 3.24 Å", "La3": "3 Se (2 at 3.09 and 1 at 3.12 Å), 1 Sb at 3.20 Å and 2 Bi at 3.23 Å", "Bi": "6 La (4 at 3.23 and 2 at 3.24 Å) [octahedron]", "Sb": "6 La at 3.20 Å [octahedron]", "Se1 and Se2": "6 La at 3.09 to 3.13 Å [SeLa₆ octahedron, angles 87 to 93°]"}, "lowest_mixture_of_other_formulas": [{"formula": "La3Sb2Se", "space_group": "Fddd", "share_of_atoms": 0.5, "formation_energy_eV_per_atom": -1.783, "structure_is_from": "Alexandria"}, {"formula": "LaSe", "space_group": "Fm-3m", "share_of_atoms": 0.333, "formation_energy_eV_per_atom": -2.274, "structure_is_from": "the Materials Project"}, {"formula": "LaBi", "space_group": "Fm-3m", "share_of_atoms": 0.167, "formation_energy_eV_per_atom": -1.305, "structure_is_from": "the Materials Project"}], "energy_above_that_mixture_meV_per_atom": 10}, "notes_on_the_results": {"notes": ["Through its 3 Se, each La shares edges with 3 La, and corners with 9 La (La–Se–La 91 to 180°). That count leaves out Bi and Sb.", "The formation energy is relative to double hcp La, rhombohedral Bi, rhombohedral Sb and trigonal Se.", "No lower state came from starting with parallel spins."], "on_the_method": {"known_error": "On compounds with a large volume per atom in our tests, it missed measured formation enthalpies by 0.06 eV per atom and volumes by 1.7% on average. Its competing phases and elements may have used any of our builds. Put on one zero, their energies agreed within 0.13 meV per atom in nine of ten, but about one magnetic run in fifty ended in another state."}}, "run_times": {"relaxation_and_ground_state": ["The learned potential PET-MAD, first guess at the structure, which DFT may not use (12 atoms): 20 s on 4 vCPUs (Intel Xeon).", "r²SCAN+rVV10 single point (12 atoms, 24 k-points, spin-polarised): 30 s on 4 vCPUs (Intel Xeon).", "r²SCAN+rVV10 single point, 4 runs (12 atoms): from 12 s (96 k-points, light settings) to 23 s (96 k-points, spin-polarised, light settings) on 16 vCPUs, summing to 64 s.", "r²SCAN+rVV10 relaxation (12 atoms, 120 k-points, 4 steps): 17 s on 16 vCPUs (Intel Xeon).", "r²SCAN+rVV10 single point with band energies (12 atoms, 135 k-points, bands at 204 k-points): 33 s on 16 vCPUs (Intel Xeon).", "r²SCAN+rVV10 single point with density of states (12 atoms, 64 k-points, 512-point k-mesh for the density of states): 59 s on 16 vCPUs (Intel Xeon).", "r²SCAN+rVV10+SOC single point with density of states (12 atoms, 64 k-points, 512-point k-mesh for the density of states): 64 s on 16 vCPUs (AMD EPYC).", "Together these used 67 vCPU-minutes."]}}